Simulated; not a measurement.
{"formula": "La2AlSn2", "space_group": "C2/m", "property": "Mössbauer parameters", "of": {"nucleus": "119Sn"}, "method": {"name": "r²SCAN", "program": "dft", "known_error": "In our tests its isomer shifts missed 27 measured ones by 0.12 mm/s on average, and its splittings were typically a quarter off, and too large for tin(II)."}, "notes": ["The parameters are for atoms at rest. Velocities are for the γ ray of 23.87 keV. The splitting has the sign of eQVzz, for the excited level's tabulated quadrupole moment Q of −132 mb (Stone, IAEA, INDC(NDS)-0833, 2021). A site's number counts its element's sites in the structure's order.", "The isomer shift is against CaSnO₃ or SnO₂, from the density at the nucleus by a straight line that is fitted to the measured shifts of 27 sites. How well it ranks similar crystals hasn't been tested.", "Spin–orbit coupling is left out, which can move the gradients at and beside Sn. In our tests it moved some heavy elements' by next to nothing, and Bi's in Bi₂Se₃ by over half."], "structure": {"cell": {"a": 12.029, "b": 4.572, "c": 11.809, "beta": 114.9}, "sites": [["La", "4i", 0.0929, 0, 0.4073], ["La", "4i", 0.3008, 0, 0.8497], ["Al", "4i", 0.4555, 0, 0.2079], ["Sn", "4i", 0.0621, 0, 0.9203], ["Sn", "4i", 0.3497, 0, 0.3675]], "relaxed_in": "r²SCAN", "starting_structure": "a calculated one from the Alexandria database"}, "values": {"sites": {"Sn1": {"isomer_shift_mm_per_s": 1.81, "quadrupole_splitting_mm_per_s": -0.95, "Vzz_1e21_V_per_m2": 10.8, "asymmetry": 0.61, "Vzz_axis": "towards a neighbouring Sn"}, "Sn2": {"isomer_shift_mm_per_s": 1.93, "quadrupole_splitting_mm_per_s": 0.77, "Vzz_1e21_V_per_m2": -8.96, "asymmetry": 0.47, "Vzz_axis": "along b"}}, "mean_isomer_shift_mm_per_s": 1.87}, "ground_state": {"method": "r²SCAN", "program": "dft", "energy_above_hull_meV_per_atom": 26, "magnetic_order": "none"}, "notes_on_the_results": {"notes": ["By Löwdin's projections, Sn1's valence shell holds 1.26 s and 2.91 p electrons, of which the p orbital along the axis of Vzz holds 0.87 electrons, and the two across it 1.02 each on average; Sn2's valence shell holds 1.35 s and 3.00 p electrons, of which the p orbital along the axis of Vzz holds 1.09 electrons, and the two across it 0.96 each on average. These counts move charge from anions to cations, so they compare only between sites with like neighbours, and to about 0.03 electron. In our tests an imbalance of under 0.2 electron followed the gradient poorly. In a few test crystals an s electron was worth about +3.6 mm/s of shift, and a p electron −0.4."]}, "run_times": {"this_property": ["r²SCAN single point with electric field gradients, 2 runs (10 atoms): 25 s (675 k-points) and 40 s (1,512 k-points) on 16 vCPUs (AMD EPYC).", "r²SCAN single point (10 atoms, 384 k-points): 21 s on 16 vCPUs (AMD EPYC).", "Together these used 23 vCPU-minutes."]}}